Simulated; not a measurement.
{"formula": "Th2RuSe", "space_group": "R-3m", "property": "Mössbauer parameters", "of": {"nucleus": "99Ru"}, "method": {"name": "r²SCAN+rVV10", "program": "dft", "known_error": "In our tests its isomer shifts missed 11 measured ones by 0.06 mm/s on average, of a range of 1.9."}, "notes": ["The parameters are for atoms at rest. Velocities are for the γ ray of 89.4 keV. The coupling is eQVzz, for the excited level's tabulated quadrupole moment Q of +231 mb (Stone, IAEA, INDC(NDS)-0833, 2021).", "The isomer shift is against Ru metal, from the density at the nucleus by a straight line that is fitted to the measured shifts of 11 sites. Four of those are complex ions, which we calculated in salts of our own choice. We haven't compared this nucleus's calculated couplings with measured ones.", "Spin–orbit coupling is left out, which can move the gradients at and beside Th. In our tests it moved some heavy elements' by next to nothing, and Bi's in Bi₂Se₃ by over half."], "values": {"sites": {"Ru": {"isomer_shift_mm_per_s": 0.65, "quadrupole_coupling_mm_per_s": -0.57, "Vzz_1e21_V_per_m2": -7.32, "asymmetry": 0, "Vzz_axis": "along c"}}}, "structure": {"cell": {"a": 4.067, "c": 22.061}, "sites": [["Th", "6c", 0, 0, 0.2624], ["Ru", "3a", 0, 0, 0], ["Se", "3b", 0, 0, 0.5]], "relaxed_in": "r²SCAN+rVV10", "starting_structure": "a calculated one from the Alexandria database"}, "ground_state": {"method": "r²SCAN+rVV10", "program": "dft", "energy_above_hull_meV_per_atom": 0, "magnetic_order": "none"}, "notes_on_the_results": {"notes": ["By Löwdin's projections, Ru's d orbitals hold 7.51 electrons, and dxy + dx²−y² − (dxz + dyz)/2 − dz² is 0.00, with z along the axis of Vzz. These counts move charge from anions to cations, so they compare only between sites with like neighbours, and to about 0.03 electron. A positive imbalance makes Vzz more positive, but uneven p orbitals, which aren't counted, often outweigh it."]}, "run_times": {"this_property": ["r²SCAN+rVV10 single point with electric field gradients, 2 runs (4 atoms): 12 s (4,000 k-points) and 25 s (10,800 k-points) on 16 vCPUs (Intel Xeon).", "r²SCAN+rVV10 single point (4 atoms, 2,048 k-points): 15 s on 4 vCPUs (AMD EPYC).", "Together these used 11 vCPU-minutes."]}}